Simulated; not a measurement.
{"material": "amorphous Al₇₇La₁₈Si₅ oxide", "nominal_atomic_percent": {"Al": 30.5, "La": 7.13, "O": 60.4, "Si": 1.98}, "how_its_cells_were_made": "The learned potential PET-MAD-S 1.6 cooled 6 melts of about 101 atoms (starting temperature 3200 to 3800 K) at 71 to 84 K/ps, with its pressure corrected to DFT's, to 45% of their starting temperature, and then to 300 K in a few ps. VASP, in r²SCAN+rVV10 without spin, then relaxed each glass's atoms and volume at 0 K. Springs kept the hot anions from pairing. So fast a quench leaves more disorder than a real glass has, and the composition may really crystallise or unmix.", "cell": "Number 4 of 6. One cell's values scatter about the glass's.", "atoms_in_the_cell": {"Al": 30, "La": 8, "O": 61, "Si": 2}, "structure": {"method": "A learned potential's quench, last relaxed in r²SCAN+rVV10 by our DFT code.", "cubic_cell_side_angstrom": 10.856, "positions_angstrom": {"Al": [[8.36, 7.85, 1.61], [6.81, 8.46, 4.2], [10.84, 6.97, 7.68], [10.21, 2.37, 0.94], [5.13, 10.56, 5.44], [6.49, 2.22, 5.41], [0.21, 5.14, 10.11], [8.26, 4.62, 0.76], [6.85, 8.88, 10.12], [6.81, 0.74, 2.97], [5.51, 5.92, 3.68], [8.23, 4.4, 4.2], [1.8, 3.94, 7.56], [6.99, 6.34, 6.36], [2.52, 2.22, 5.61], [3.15, 4.68, 3.65], [1.08, 9.41, 9.06], [9.69, 10.16, 10.71], [1.42, 7.83, 0.7], [1.65, 2.29, 2.31], [2.99, 0.53, 3.65], [9.33, 9.86, 3.17], [4.48, 4.49, 6.14], [8.35, 6.4, 8.94], [0.49, 4.87, 5.42], [1.77, 2.37, 9.92], [10.75, 9.31, 5.92], [3.72, 8.66, 9.68], [4.45, 5.58, 8.62], [7.43, 1.1, 10.77]], "La": [[3.19, 7.54, 6.44], [4.84, 9.28, 1.67], [4.32, 0.86, 8.37], [4.83, 3.02, 0.97], [7.01, 3.56, 8.66], [10.03, 1.59, 4.78], [7.98, 9.84, 7.29], [0.08, 5.31, 2.42]], "O": [[9.84, 4.97, 4.59], [0.93, 3.26, 6.03], [0.68, 1.62, 8.79], [8.51, 0.57, 3.14], [0.75, 5.58, 6.98], [9.36, 10.04, 5.11], [2.28, 3.92, 2.27], [6.41, 0.6, 6.24], [10.0, 4.04, 0.25], [10.67, 2.67, 2.62], [1.15, 7.77, 2.45], [2.87, 9.64, 3.34], [5.96, 1.99, 3.77], [8.31, 8.34, 3.34], [8.16, 4.28, 2.49], [3.45, 2.05, 10.13], [3.5, 3.51, 4.95], [4.69, 4.84, 2.61], [1.05, 2.0, 0.61], [5.03, 4.39, 9.71], [1.31, 8.05, 8.01], [1.64, 5.49, 4.26], [0.25, 10.14, 3.22], [10.12, 6.3, 9.14], [3.27, 1.32, 2.15], [4.23, 5.86, 4.91], [9.3, 1.06, 0.25], [3.1, 8.3, 0.43], [0.58, 10.81, 6.66], [7.54, 7.93, 8.84], [9.23, 1.23, 7.3], [6.93, 5.52, 4.72], [7.37, 2.96, 0.27], [6.99, 8.04, 5.88], [0.48, 9.07, 10.7], [7.69, 5.32, 10.09], [4.52, 9.35, 6.49], [5.62, 7.59, 3.26], [7.96, 10.23, 10.02], [3.91, 7.21, 8.79], [6.39, 1.39, 9.31], [8.19, 5.62, 7.38], [9.83, 8.16, 6.89], [3.74, 0.76, 5.22], [10.33, 10.25, 8.88], [6.31, 0.54, 1.29], [6.81, 8.17, 0.84], [5.53, 5.77, 7.18], [3.26, 4.96, 7.4], [1.08, 6.16, 0.34], [9.06, 6.34, 1.25], [8.09, 2.93, 5.16], [5.64, 3.21, 6.58], [2.72, 9.98, 9.06], [6.02, 10.1, 3.9], [5.22, 9.49, 9.98], [1.64, 1.58, 4.11], [1.2, 8.51, 5.04], [2.8, 2.38, 7.36], [9.29, 9.34, 1.37], [1.33, 4.04, 9.29]], "Si": [[10.63, 0.71, 7.89], [1.36, 9.0, 3.47]]}}, "density": {"method": "The volume that VASP's r²SCAN+rVV10 gave after the learned potential's quench.", "known_error": "It was 4% from the measured density (root mean square) in 45 oxide glasses and dense films.", "g_per_cm3": 3.83}, "thermal_conductivity": {"method": "Calculated by the harmonic theory of Allen and Feldman, in r²SCAN+rVV10 without spin, by our plane-wave PAW DFT code. That relaxed the cell's atoms again at its volume, to 0.003 eV/Å, and found its force constants by perturbation theory, at 500 eV and Γ. They were interpolated to 4×4×4 wavevectors, with the long-ranged forces of the Born charges. A mode's diffusivity sums its couplings to the others by the heat flux, and we gave that sum's delta function a Gaussian's standard deviation of 1.3 meV, which is four spacings of the lower half of the modes. The modes have Bose–Einstein statistics, and the structure is frozen at every temperature. Anharmonicity, the long free paths of sound waves, any electrons' heat and a film's interfaces are left out.", "known_error": "It usually reads low, and it failed its check on films. For about 55 bulk oxide glasses at room temperature, it gave a median 0.8 of the measured value, and 0.65 to 1.1 for eight in ten. About a quarter of those were measured as diffusivities, which we multiplied by our own heat capacities. For 19 oxide and nitride films the median was 0.8 too, but that range was 0.5 to 1.6, and it predicted the changes between one laboratory's films no better than assuming none. In–Zn and In–Ga–Zn oxides read 0.45 to 0.75, and no oxide of Hf or Zr could be checked. Other temperatures are nearly unchecked, and the cold values can be much lower still, as Si₃N₄'s was at 100 K.", "at_300_k_w_per_m_k": 0.95, "along_x_y_and_z_at_300_k_w_per_m_k": [0.959, 0.94, 0.95], "by_temperature_w_per_m_k": {"100 K": 0.414, "150 K": 0.612, "200 K": 0.761, "250 K": 0.87, "300 K": 0.95, "400 K": 1.05, "500 K": 1.11, "600 K": 1.15}}, "dielectric_response": {"method": "Perturbation theory in r²SCAN+rVV10 by our DFT code, on a shifted 2×2×2 mesh, with the ions' part from the harmonic modes at Γ. One soft mode can dominate that part in a cell.", "known_error": "These weren't themselves checked against measurements. In 356 oxide cells both constants were a median 2% above those of a method in VASP, whose static constant erred by about 25% against measured oxides. That one was 1.6 to 1.8 times too high for five of nine films with much La or Zr, and only 0.4 to 0.6 of the four highest measured constants, those of Nb₂O₅, SrTa₂O₆, LaLuO₃ and a bismuth borate.", "electronic_dielectric_constant": 3.02, "static_dielectric_constant": 11.4, "mean_born_charges_e": {"Al": 2.68, "La": 3.92, "O": -1.93, "Si": 3.02}}, "run_times": ["r²SCAN+rVV10 relaxation, perturbation theory with a field and Allen–Feldman sums in our DFT code (101 atoms): 507 s on 16 vCPUs (AMD EPYC)."]}